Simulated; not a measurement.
{"formula": "TiFeRhGe", "space_group": "F-43m", "property": "optical response and colour of a metal", "method": {"name": "r²SCAN", "program": "dft", "known_error": "In our tests on 21 metals, its reflectance near 633 nm missed the measured one by 4 percentage points in the median, but by 19 to 28 in copper, TiN and AuAl₂, and in an earlier test by 38 in VN."}, "notes": ["The spectrum is that of independent particles, without local fields or spin–orbit coupling. The free electrons' damping isn't calculated, but taken as 0.1 eV. The transitions between bands are smeared by 0.1 eV, and their lifetimes, which would smooth peaks and dips, are left out.", "A reflectance is a flat surface's at normal incidence, and the colour is that of its mirror reflection in daylight. They and ε are means over polarisations. The film is free-standing and has that mean ε, and the sunlight is AM1.5G. The sphere is far smaller than the wavelength, and a value for a range is a mean over photon energy. The dip is the lowest clear local minimum from 390 to 750 nm, and its place is only rough.", "These are the figures of the magnetic order that is given, and can change much with that order. The plasma energy and colour can be far off if the moments are false. Its magnetic order, with its orbitals, has less symmetry than the structure, and so adds to any difference between polarisations. Domains, or warmth, would average that part out.", "The lowest plasmon is taken as the first energy at which ε₁ rises through zero with an ε₂ under 2, or under 5 if that zero is sharp. The strongest peak of energy loss can lie far higher. Over 8 eV ε₁ often grazes zero, so the plasmon can be many eV wide, and another zero could have counted. Its energy hasn't been tested against measurement.", "The remaining notes are on the crystal's structure and ground state.", "r²SCAN puts the magnetic metals Cr, Fe and Co too low in energy beside many of their compounds, so one that has been made can seem unstable, most of all where that element is among its competing phases.", "r²SCAN can give a metal moments that are too large, or that the real one lacks, and can choose the wrong order."], "caution": "The crystal's structure or ground state is in some doubt; see the notes after the results.", "structure": {"cell": {"a": 5.985}, "sites": [["Ti", "4a", 0, 0, 0], ["Fe", "4c", 0.25, 0.25, 0.25], ["Rh", "4d", 0.75, 0.75, 0.75], ["Ge", "4b", 0.5, 0.5, 0.5]], "relaxed_in": "r²SCAN", "starting_structure": "a calculated one from the Open Quantum Materials Database"}, "values": {"unscreened_plasma_energy_of_free_electrons_eV": 2.77, "polarisation_of_plasmon_and_onset": "in the direction in which the crystal conducts best", "lowest_plasmon_eV": 18.87, "interband_onset_eV": null, "reflectance_percent": {"450 nm": 54, "550 nm": 45, "633 nm": 48, "650 nm": 49}, "permittivity_at_633_nm": {"ε1": 9.9, "ε2": 19}, "dip_in_reflectance": {"wavelength_nm": 560, "reflectance_percent": 45}, "interband_ε2": {"0.5 eV": 40, "0.75 eV": 34, "1 eV": 26, "1.25 eV": 21, "1.5 eV": 19, "2 eV": 19, "3 eV": 23, "5 eV": 12}, "colour_CIELAB": {"L*": 74, "a*": 3, "b*": -7, "C*": 8}, "sunlight_absorbed_by_an_opaque_piece_percent": 49, "daylight_through_a_10_nm_film_percent": 23, "width_of_hyperbolic_range_eV": null, "absorption_of_a_small_sphere_in_water_um2_per_um3": {"400 to 700 nm": 8.6, "700 to 1350 nm": 4.3}, "mean_interband_ε2_from_800_to_2500_nm": 27}, "ground_state": {"method": "r²SCAN", "program": "dft", "energy_above_hull_meV_per_atom": 74, "magnetic_order": "antiferromagnetic"}, "notes_on_the_results": {"notes": ["The free electrons' plasma energy is 2.77 eV (2.9 along a, 2.9 along b and 2.5 along c). The plasmon is given for light polarised in the direction in which the crystal conducts best. That polarisation's ε₁ first rises through zero at 0.44 eV, but with an ε₂ of 40 that is too damped to count as a plasmon. The lowest zero that is sharp, or has little loss, is the plasmon at 18.87 eV.", "Up to 8 eV, the mean ε₂ of the transitions between bands has local peaks of 40 at 0.6 eV and 25 at 2.7 eV. For light polarised in the direction in which the crystal conducts best, the ε₂ of the transitions between bands is already over 1 at 0.3 eV, the lowest energy that is looked at, so no onset is given. A clear window, in which it stays under 1 just above the plasmon, is looked for only where the plasmon lies under 5 eV.", "At 633 nm, depending on the polarisation, the reflectance runs from 46 to 49%, a contrast of 4 points by the unrounded values.", "Between 0.5 and 5 eV, a small sphere of it in water absorbs with its most prominent peak at 2.12 eV, where its cross-section for each volume is 8.1 μm² per μm³ and ε is 9.4 + 17i for the polarisation that absorbs most. By 5 eV that cross-section has risen further, to 43. The sphere's plasmon needs ε₁ near −3.5 and a small ε₂.", "From 3.75 eV to 4.40 eV, ε₁ is negative for one polarisation and positive for another, and that is the widest of several such stretches. But to count as hyperbolic it has to be larger in size than ε₂ in both, and no such range is 0.05 eV wide. Within that stretch it comes nearest at 4.20 eV, where ε is −0.98 + 15i along c and 0.70 + 15i along b.", "The order of its spins splits polarisations that the structure makes alike, so its contrast between polarisations and any hyperbolic range may owe something to that order, and aren't given as values.", "The remaining notes are on the crystal's structure and ground state.", "In its magnetic order, a distortion strains the crystal by up to 0.5%, which is averaged out in the structure that is given."]}, "run_times": {"this_property": ["r²SCAN single point with independent-particle optics (8 atoms, 810 k-points, 405-point k-mesh for the optics, 124 bands, k·p interpolation between the k-points, spin-polarised): 4.4 min on 4 vCPUs (Intel Xeon)."]}}